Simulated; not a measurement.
{"series": "the reactions of one O vacancy (at O106, a vacancy of O) in a stack of amorphous SiO₂ on monolayer MoS₂, by the reagent", "what_changes": "the reagent", "about": "These values are gathered from the members' own records, and the series may have further members that aren't given here. A pair of members is compared in the methods that have both. The methods disagree on it if two put it in opposite orders, each by more than any stated margin, and it's otherwise too close to tell if one is within that margin. Signs are counted likewise. A percentage is null where the mean size is within the margin. Agreement between methods doesn't show that they're right.", "quantities": [{"quantity": "the barrier from the start, in eV", "methods_and_checks": [{"for": ["H that leaves"], "about": "Plane-wave PAW DFT, with waves that fade out about a cutoff of 510 eV and end at 561, the one k-point (¼, ¼, ¼) and 0.01 eV of Gaussian smearing. A learned potential proposed each route, and r²SCAN and HSE06 each relaxed its ends and its elastic band, unless a member's note says otherwise. The other hybrids are single points on HSE06's path, and the other functionals on r²SCAN's. Each member has its own lowest route, so the partner atoms can differ, as well as what the series changes. A route has a start and an end. Each is this route's own local minimum, with the reactants or the products side by side, and their lowest form can lie well under it. In this stack r²SCAN has rVV10 and HSE06 has D3(BJ), and the others have no dispersion. Against 10 measured activation energies of H₂'s reaction with dangling bonds and of the H's loss, with zero-point terms, HSE06 was 0.35 eV off on average (16% of their size). That missed our marks, but beat predicting no change between like cases. The others' mean misses were: HISS 0.36 eV (17%), r²SCAN 0.39 eV (18%). At the Si and Ge of a channel, its barriers counted from H₂ in the gas were on average 0.33 eV too low (21%), and its energies to free an H atom 0.48 eV too high (18%). Some of the measured barriers count from H₂ dissolved in the oxide, which could move that first error by 0.1 eV (6%) either way. Those are all in Si, SiGe, SiC or SiO₂, and no other material's, passivant's or step's energy was checked."}, {"for": ["H₂", "H₂O"], "about": "Plane-wave PAW DFT, with waves that fade out about a cutoff of 510 eV and end at 561, the one k-point (¼, ¼, ¼) and 0.01 eV of Gaussian smearing. A learned potential proposed each route, and r²SCAN and HSE06 each relaxed its ends and its elastic band, unless a member's note says otherwise. The other hybrids are single points on HSE06's path, and the other functionals on r²SCAN's. Each member has its own lowest route, so the partner atoms can differ, as well as what the series changes. A route has a start and an end. Each is this route's own local minimum, with the reactants or the products side by side, and their lowest form can lie well under it. A site alone was relaxed once from the clean stack's structure, with no search for lower forms. In this stack r²SCAN has rVV10 and HSE06 has D3(BJ), and the others have no dispersion. Against 10 measured activation energies of H₂'s reaction with dangling bonds and of the H's loss, with zero-point terms, HSE06 was 0.35 eV off on average (16% of their size). That missed our marks, but beat predicting no change between like cases. The others' mean misses were: HISS 0.36 eV (17%), r²SCAN 0.39 eV (18%). At the Si and Ge of a channel, its barriers counted from H₂ in the gas were on average 0.33 eV too low (21%), and its energies to free an H atom 0.48 eV too high (18%). Some of the measured barriers count from H₂ dissolved in the oxide, which could move that first error by 0.1 eV (6%) either way. Those are all in Si, SiGe, SiC or SiO₂, and no other material's, passivant's or step's energy was checked."}], "members": [{"member": "H that leaves", "note": "The step is Si–H–Si → Si–Si + H on a nearby anion, in a cell of charge +1. In r²SCAN another route's end, with the products placed otherwise, lies 0.32 eV under this one's, so the barrier from there is that much higher.", "HSE06": 2.22, "HISS": 2.39, "r²SCAN": 2.21}, {"member": "H₂", "note": "The step is Si–Si + H₂ → Si–H + H–Si. In HSE06 and r²SCAN an atom over 5 Å away moves by over 0.4 Å between the ends, so the energies may include a change in the stack itself.", "HSE06": 2.28, "HISS": 2.43, "r²SCAN": 2.21, "RPBE": 2.37}, {"member": "H₂O", "note": "The step is Si–Si + H₂O → Si–OH + H–Si. In HSE06 and r²SCAN the program warned that an end may lie above its minimum, which would make the barrier from it too low. In HSE06 and r²SCAN an atom over 5 Å away moves by over 0.4 Å between the ends, so the energies may include a change in the stack itself. In r²SCAN another route's start, with the reactants placed otherwise, lies 0.09 eV under this one's, so the barrier from there is that much higher.", "HSE06": 1.07, "HISS": 1.21, "r²SCAN": 1.04, "RPBE": 1.18}], "agreement": {"margin": 0.05, "all methods": {"on_each_member's_sign": {"agree": 3, "disagree": 0}, "on_each_pair's_order": {"agree": 2, "disagree": 0, "too_close_to_tell": 1}}, "HISS against HSE06": {"on_each_member's_sign": {"agree": 3, "disagree": 0}, "on_each_pair's_order": {"agree": 2, "disagree": 0, "too_close_to_tell": 1}, "mean_difference": 0.153, "mean_absolute_difference_as_percent_of_the_mean_size": 8.3, "mean_absolute_difference_in_changes_between_members_as_percent_of_their_mean_size": 2.5}, "r²SCAN against HSE06": {"on_each_member's_sign": {"agree": 3, "disagree": 0}, "on_each_pair's_order": {"agree": 2, "disagree": 0, "too_close_to_tell": 1}, "mean_difference": -0.0367, "mean_absolute_difference_as_percent_of_the_mean_size": 2.0, "mean_absolute_difference_in_changes_between_members_as_percent_of_their_mean_size": 5.0}, "RPBE against HSE06": {"on_each_member's_sign": {"agree": 2, "disagree": 0}, "on_each_pair's_order": {"agree": 1, "disagree": 0}, "mean_difference": 0.1, "mean_absolute_difference_as_percent_of_the_mean_size": 6.0, "mean_absolute_difference_in_changes_between_members_as_percent_of_their_mean_size": 1.7}}}, {"quantity": "the reverse barrier, in eV", "methods_and_checks": [{"for": ["H that leaves"], "about": "Plane-wave PAW DFT, with waves that fade out about a cutoff of 510 eV and end at 561, the one k-point (¼, ¼, ¼) and 0.01 eV of Gaussian smearing. A learned potential proposed each route, and r²SCAN and HSE06 each relaxed its ends and its elastic band, unless a member's note says otherwise. The other hybrids are single points on HSE06's path, and the other functionals on r²SCAN's. Each member has its own lowest route, so the partner atoms can differ, as well as what the series changes. A route has a start and an end. Each is this route's own local minimum, with the reactants or the products side by side, and their lowest form can lie well under it. In this stack r²SCAN has rVV10 and HSE06 has D3(BJ), and the others have no dispersion. Against 10 measured activation energies of H₂'s reaction with dangling bonds and of the H's loss, with zero-point terms, HSE06 was 0.35 eV off on average (16% of their size). That missed our marks, but beat predicting no change between like cases. The others' mean misses were: HISS 0.36 eV (17%), r²SCAN 0.39 eV (18%). At the Si and Ge of a channel, its barriers counted from H₂ in the gas were on average 0.33 eV too low (21%), and its energies to free an H atom 0.48 eV too high (18%). Some of the measured barriers count from H₂ dissolved in the oxide, which could move that first error by 0.1 eV (6%) either way. Those are all in Si, SiGe, SiC or SiO₂, and no other material's, passivant's or step's energy was checked."}, {"for": ["H₂", "H₂O"], "about": "Plane-wave PAW DFT, with waves that fade out about a cutoff of 510 eV and end at 561, the one k-point (¼, ¼, ¼) and 0.01 eV of Gaussian smearing. A learned potential proposed each route, and r²SCAN and HSE06 each relaxed its ends and its elastic band, unless a member's note says otherwise. The other hybrids are single points on HSE06's path, and the other functionals on r²SCAN's. Each member has its own lowest route, so the partner atoms can differ, as well as what the series changes. A route has a start and an end. Each is this route's own local minimum, with the reactants or the products side by side, and their lowest form can lie well under it. A site alone was relaxed once from the clean stack's structure, with no search for lower forms. In this stack r²SCAN has rVV10 and HSE06 has D3(BJ), and the others have no dispersion. Against 10 measured activation energies of H₂'s reaction with dangling bonds and of the H's loss, with zero-point terms, HSE06 was 0.35 eV off on average (16% of their size). That missed our marks, but beat predicting no change between like cases. The others' mean misses were: HISS 0.36 eV (17%), r²SCAN 0.39 eV (18%). At the Si and Ge of a channel, its barriers counted from H₂ in the gas were on average 0.33 eV too low (21%), and its energies to free an H atom 0.48 eV too high (18%). Some of the measured barriers count from H₂ dissolved in the oxide, which could move that first error by 0.1 eV (6%) either way. Those are all in Si, SiGe, SiC or SiO₂, and no other material's, passivant's or step's energy was checked."}], "members": [{"member": "H that leaves", "note": "The step is Si–H–Si → Si–Si + H on a nearby anion, in a cell of charge +1. In r²SCAN another route's end, with the products placed otherwise, lies 0.32 eV under this one's, so the barrier from there is that much higher.", "HSE06": 1.84, "HISS": 2.01, "r²SCAN": 1.71}, {"member": "H₂", "note": "The step is Si–Si + H₂ → Si–H + H–Si. In HSE06 and r²SCAN an atom over 5 Å away moves by over 0.4 Å between the ends, so the energies may include a change in the stack itself.", "HSE06": 3.1, "HISS": 3.31, "r²SCAN": 3.0, "RPBE": 2.9}, {"member": "H₂O", "note": "The step is Si–Si + H₂O → Si–OH + H–Si. In HSE06 and r²SCAN the program warned that an end may lie above its minimum, which would make the barrier from it too low. In HSE06 and r²SCAN an atom over 5 Å away moves by over 0.4 Å between the ends, so the energies may include a change in the stack itself. In r²SCAN another route's start, with the reactants placed otherwise, lies 0.09 eV under this one's, so the barrier from there is that much higher.", "HSE06": 2.43, "HISS": 2.64, "r²SCAN": 2.45, "RPBE": 2.33}], "agreement": {"margin": 0.05, "all methods": {"on_each_member's_sign": {"agree": 3, "disagree": 0}, "on_each_pair's_order": {"agree": 3, "disagree": 0}}, "HISS against HSE06": {"on_each_member's_sign": {"agree": 3, "disagree": 0}, "on_each_pair's_order": {"agree": 3, "disagree": 0}, "mean_difference": 0.197, "mean_absolute_difference_as_percent_of_the_mean_size": 8.0, "mean_absolute_difference_in_changes_between_members_as_percent_of_their_mean_size": 3.2}, "r²SCAN against HSE06": {"on_each_member's_sign": {"agree": 3, "disagree": 0}, "on_each_pair's_order": {"agree": 3, "disagree": 0}, "mean_difference": -0.07, "mean_absolute_difference_as_percent_of_the_mean_size": 3.4, "mean_absolute_difference_in_changes_between_members_as_percent_of_their_mean_size": 11.9}, "RPBE against HSE06": {"on_each_member's_sign": {"agree": 2, "disagree": 0}, "on_each_pair's_order": {"agree": 1, "disagree": 0}, "mean_difference": -0.15, "mean_absolute_difference_as_percent_of_the_mean_size": 5.4, "mean_absolute_difference_in_changes_between_members_as_percent_of_their_mean_size": 14.9}}}, {"quantity": "the reaction energy, in eV", "methods_and_checks": [{"for": ["H that leaves"], "about": "Plane-wave PAW DFT, with waves that fade out about a cutoff of 510 eV and end at 561, the one k-point (¼, ¼, ¼) and 0.01 eV of Gaussian smearing. A learned potential proposed each route, and r²SCAN and HSE06 each relaxed its ends and its elastic band, unless a member's note says otherwise. The other hybrids are single points on HSE06's path, and the other functionals on r²SCAN's. Each member has its own lowest route, so the partner atoms can differ, as well as what the series changes. A route has a start and an end. Each is this route's own local minimum, with the reactants or the products side by side, and their lowest form can lie well under it. In this stack r²SCAN has rVV10 and HSE06 has D3(BJ), and the others have no dispersion. Against 10 measured activation energies of H₂'s reaction with dangling bonds and of the H's loss, with zero-point terms, HSE06 was 0.35 eV off on average (16% of their size). That missed our marks, but beat predicting no change between like cases. The others' mean misses were: HISS 0.36 eV (17%), r²SCAN 0.39 eV (18%). At the Si and Ge of a channel, its barriers counted from H₂ in the gas were on average 0.33 eV too low (21%), and its energies to free an H atom 0.48 eV too high (18%). Some of the measured barriers count from H₂ dissolved in the oxide, which could move that first error by 0.1 eV (6%) either way. Those are all in Si, SiGe, SiC or SiO₂, and no other material's, passivant's or step's energy was checked."}, {"for": ["H₂", "H₂O"], "about": "Plane-wave PAW DFT, with waves that fade out about a cutoff of 510 eV and end at 561, the one k-point (¼, ¼, ¼) and 0.01 eV of Gaussian smearing. A learned potential proposed each route, and r²SCAN and HSE06 each relaxed its ends and its elastic band, unless a member's note says otherwise. The other hybrids are single points on HSE06's path, and the other functionals on r²SCAN's. Each member has its own lowest route, so the partner atoms can differ, as well as what the series changes. A route has a start and an end. Each is this route's own local minimum, with the reactants or the products side by side, and their lowest form can lie well under it. A site alone was relaxed once from the clean stack's structure, with no search for lower forms. In this stack r²SCAN has rVV10 and HSE06 has D3(BJ), and the others have no dispersion. Against 10 measured activation energies of H₂'s reaction with dangling bonds and of the H's loss, with zero-point terms, HSE06 was 0.35 eV off on average (16% of their size). That missed our marks, but beat predicting no change between like cases. The others' mean misses were: HISS 0.36 eV (17%), r²SCAN 0.39 eV (18%). At the Si and Ge of a channel, its barriers counted from H₂ in the gas were on average 0.33 eV too low (21%), and its energies to free an H atom 0.48 eV too high (18%). Some of the measured barriers count from H₂ dissolved in the oxide, which could move that first error by 0.1 eV (6%) either way. Those are all in Si, SiGe, SiC or SiO₂, and no other material's, passivant's or step's energy was checked."}], "members": [{"member": "H that leaves", "note": "The step is Si–H–Si → Si–Si + H on a nearby anion, in a cell of charge +1. In r²SCAN another route's end, with the products placed otherwise, lies 0.32 eV under this one's, so the barrier from there is that much higher.", "HSE06": 0.38, "HISS": 0.38, "r²SCAN": 0.5}, {"member": "H₂", "note": "The step is Si–Si + H₂ → Si–H + H–Si. In HSE06 and r²SCAN an atom over 5 Å away moves by over 0.4 Å between the ends, so the energies may include a change in the stack itself.", "HSE06": -0.83, "HISS": -0.88, "r²SCAN": -0.79, "RPBE": -0.52}, {"member": "H₂O", "note": "The step is Si–Si + H₂O → Si–OH + H–Si. In HSE06 and r²SCAN the program warned that an end may lie above its minimum, which would make the barrier from it too low. In HSE06 and r²SCAN an atom over 5 Å away moves by over 0.4 Å between the ends, so the energies may include a change in the stack itself. In r²SCAN another route's start, with the reactants placed otherwise, lies 0.09 eV under this one's, so the barrier from there is that much higher.", "HSE06": -1.37, "HISS": -1.43, "r²SCAN": -1.41, "RPBE": -1.15}], "agreement": {"margin": 0.05, "all methods": {"on_each_member's_sign": {"agree": 3, "disagree": 0}, "on_each_pair's_order": {"agree": 3, "disagree": 0}}, "HISS against HSE06": {"on_each_member's_sign": {"agree": 3, "disagree": 0}, "on_each_pair's_order": {"agree": 3, "disagree": 0}, "mean_difference": -0.0367, "mean_absolute_difference_as_percent_of_the_mean_size": 4.3, "mean_absolute_difference_in_changes_between_members_as_percent_of_their_mean_size": 3.4}, "r²SCAN against HSE06": {"on_each_member's_sign": {"agree": 3, "disagree": 0}, "on_each_pair's_order": {"agree": 3, "disagree": 0}, "mean_difference": 0.04, "mean_absolute_difference_as_percent_of_the_mean_size": 7.8, "mean_absolute_difference_in_changes_between_members_as_percent_of_their_mean_size": 9.1}, "RPBE against HSE06": {"on_each_member's_sign": {"agree": 2, "disagree": 0}, "on_each_pair's_order": {"agree": 1, "disagree": 0}, "mean_difference": 0.265, "mean_absolute_difference_as_percent_of_the_mean_size": 24.1, "mean_absolute_difference_in_changes_between_members_as_percent_of_their_mean_size": 16.7}}}, {"quantity": "the top's height over the separated reactants, with the site neutral, any molecule in the gas and any carrier at the band edge of monolayer MoS₂, in eV", "methods_and_checks": ["Plane-wave PAW DFT, with waves that fade out about a cutoff of 510 eV and end at 561, the one k-point (¼, ¼, ¼) and 0.01 eV of Gaussian smearing. A learned potential proposed each route, and r²SCAN and HSE06 each relaxed its ends and its elastic band, unless a member's note says otherwise. The other hybrids are single points on HSE06's path, and the other functionals on r²SCAN's. Each member has its own lowest route, so the partner atoms can differ, as well as what the series changes. A route has a start and an end. Each is this route's own local minimum, with the reactants or the products side by side, and their lowest form can lie well under it. A site alone was relaxed once from the clean stack's structure, with no search for lower forms. In this stack r²SCAN has rVV10 and HSE06 has D3(BJ), and the others have no dispersion. Against 10 measured activation energies of H₂'s reaction with dangling bonds and of the H's loss, with zero-point terms, HSE06 was 0.35 eV off on average (16% of their size). That missed our marks, but beat predicting no change between like cases. The others' mean misses were: HISS 0.36 eV (17%), r²SCAN 0.39 eV (18%). At the Si and Ge of a channel, its barriers counted from H₂ in the gas were on average 0.33 eV too low (21%), and its energies to free an H atom 0.48 eV too high (18%). Some of the measured barriers count from H₂ dissolved in the oxide, which could move that first error by 0.1 eV (6%) either way. Those are all in Si, SiGe, SiC or SiO₂, and no other material's, passivant's or step's energy was checked."], "members": [{"member": "H₂", "note": "The step is Si–Si + H₂ → Si–H + H–Si. In HSE06 and r²SCAN an atom over 5 Å away moves by over 0.4 Å between the ends, so the energies may include a change in the stack itself.", "HSE06": 2.14, "HISS": 2.42, "r²SCAN": 2.11, "RPBE": 2.48}, {"member": "H₂O", "note": "The step is Si–Si + H₂O → Si–OH + H–Si. In HSE06 and r²SCAN the program warned that an end may lie above its minimum, which would make the barrier from it too low. In HSE06 and r²SCAN an atom over 5 Å away moves by over 0.4 Å between the ends, so the energies may include a change in the stack itself. In r²SCAN another route's start, with the reactants placed otherwise, lies 0.09 eV under this one's, so the barrier from there is that much higher.", "HSE06": 0.58, "HISS": 0.96, "r²SCAN": 0.49, "RPBE": 1.33}], "agreement": {"margin": 0.05, "all methods": {"on_each_member's_sign": {"agree": 2, "disagree": 0}, "on_each_pair's_order": {"agree": 1, "disagree": 0}}, "HISS against HSE06": {"on_each_member's_sign": {"agree": 2, "disagree": 0}, "on_each_pair's_order": {"agree": 1, "disagree": 0}, "mean_difference": 0.33, "mean_absolute_difference_as_percent_of_the_mean_size": 24.3, "mean_absolute_difference_in_changes_between_members_as_percent_of_their_mean_size": 6.4}, "r²SCAN against HSE06": {"on_each_member's_sign": {"agree": 2, "disagree": 0}, "on_each_pair's_order": {"agree": 1, "disagree": 0}, "mean_difference": -0.06, "mean_absolute_difference_as_percent_of_the_mean_size": 4.4, "mean_absolute_difference_in_changes_between_members_as_percent_of_their_mean_size": 3.8}, "RPBE against HSE06": {"on_each_member's_sign": {"agree": 2, "disagree": 0}, "on_each_pair's_order": {"agree": 1, "disagree": 0}, "mean_difference": 0.545, "mean_absolute_difference_as_percent_of_the_mean_size": 40.1, "mean_absolute_difference_in_changes_between_members_as_percent_of_their_mean_size": 26.3}}}]}